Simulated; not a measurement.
{"formula": "CsAgHgS2", "space_group": "Cmme", "property": "spin–orbit splittings at the band edges", "method": {"name": "r²SCAN with spin–orbit coupling", "program": "dft", "known_error": "In our tests on 11 semiconductors with no atom heavier than tellurium, r²SCAN's split-off energies were typically 5% under the measured ones (in Carrier and Wei, arXiv:cond-mat/0403409), while its gaps are usually too narrow, and its spin splittings have had only one test against measurement (Sakano et al., arXiv:1205.3005)."}, "notes": ["The bands, and so the gap, were made self-consistent with spin–orbit coupling, with no atom moved.", "The crystal has an inversion, which with time reversal keeps every level twofold, so no band's spins are split.", "Coordinates of k are in the reciprocal axes of the conventional cell.", "The remaining notes are on the crystal's structure and ground state.", "r²SCAN+rVV10 puts Cu's and Ag's filled d levels too high, so such a compound's gap is typically 0.6 to 1.1 eV too narrow, and can close."], "structure": {"cell": {"a": 6.406, "b": 13.988, "c": 6.214}, "sites": [["Cs", "4g", 0, 0.25, 0.2394], ["Ag", "4c", 0, 0, 0], ["Hg", "4b", 0.25, 0, 0.5], ["S", "8m", 0, 0.1128, 0.7172]], "relaxed_in": "r²SCAN+rVV10", "starting_structure": "a calculated one, made by putting other elements into a structure from the Materials Project or the Crystallography Open Database and relaxing it with the learned potential PET-OMat"}, "values": {"r²SCAN_gap_without_the_coupling_eV": 1.72, "r²SCAN_gap_with_the_coupling_eV": 1.71, "valence_top_at": "zone-boundary point k = (0, 0, 0.5)", "conduction_bottom_at": "Γ", "valence_spin_splitting_meV": 0, "valence_spin_splitting_coefficient_α_eV_Å": 0, "conduction_spin_splitting_meV": 0, "conduction_spin_splitting_coefficient_α_eV_Å": 0}, "ground_state": {"method": "r²SCAN+rVV10", "program": "dft", "energy_above_hull_meV_per_atom": 33, "magnetic_order": "none"}, "notes_on_the_results": {"notes": ["Without the coupling, neither edge is a threefold level that lies clear of the other bands, so no split-off energy is given.", "The remaining notes are on the crystal's structure and ground state.", "The crystal lies 33 meV per atom above another structure of this formula, one from Alexandria in space group Cmme too but with its atoms arranged differently."]}, "run_times": {"this_property": ["r²SCAN single point, 2 runs (10 atoms): 14 s (36 k-points) and 24 s (144 k-points) on 4 vCPUs (Intel Xeon).", "r²SCAN single point with band energies, 3 runs (10 atoms, 36 k-points): from 13 s (bands at 7 k-points) to 34 s (bands at 64 k-points) on 4 vCPUs (Intel Xeon), summing to 62 s.", "r²SCAN+SOC single point with band energies (10 atoms, 36 k-points, with a search for the band edges over many further k-points): 17 s on 16 vCPUs (Intel Xeon).", "Together these used 11 vCPU-minutes."]}}